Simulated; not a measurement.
{"material": "amorphous HfO₂", "defect": "Eu in place of Hf", "method": "These results are calculated by density functional theory, in the hybrid HSE06 unless a key names another functional. The film is modelled by 6 periodic cells, with no surface, which were chosen from 12 for a low energy and a wide gap. First the learned potential PET-MAD-S 1.6 quenched them from the melt at about 70 K/ps, with springs to keep hot anions from pairing. r²SCAN then aged each by keeping whichever of over 100 local disturbances lowered it, and r²SCAN+rVV10 relaxed it to zero stress. Plain r²SCAN then relaxed its atoms once more. Each site is a random Hf atom of a cell. The film only relaxes about the defect, and isn't melted or annealed with it, so an impurity that was there during growth may be bonded otherwise. Our plane-wave PAW DFT code relaxed each charge at fixed volume and spin, first in r²SCAN (500 eV) from distorted starts and from the neighbouring charges' structures, and then in HSE06 (450 eV) from the best of those, at Γ. Spin–orbit coupling and zero-point motion are left out. Charged cells have Kumagai and Oba's correction, and vertical levels that of Gake et al., both in our own code, with the film's dielectric constants from perturbation theory in r²SCAN, at Γ in one to three of its cells.", "known_error": "In our tests, mostly on vacancies, H and main-group guests in oxides and nitrides, a site's thermodynamic level in HSE06 moved by 0.05 eV in VASP at the same structures (root mean square), by 0.2 in a cell four times as large, and by 0.2 with 60% more starts, which moved a mean of six sites by 0.1. Most hardly moved, and a few by 1 eV or more. Those starts moved HSE06's vertical levels by 0.4 eV, and formation energies in both HSE06 and r²SCAN by 0.2, apart from two sites in Si₃N₄. Where we compared them, HSE06's gaps of such cells lay from about 1.5 eV under measured ones (SiO₂ and AlN) to about 1 over (Nb₂O₅), so whether a level near an edge is in a real film's gap isn't settled.", "check_against_measurements": "In HSE06, eleven vertical levels in amorphous oxides were 0.9 eV from measured absorption, photoemission and detrapping energies (root mean square), which misses our bar of 0.6, though an absorption also has the attraction that these leave out. The error in a change was 1.2 eV, against 2.1 for predicting none. HSE06's thermodynamic levels in two silicate glasses failed against redox potentials in melts: under 80% of pairs were in order, and changes were worse than predicting none. A melt compensates each charge and these cells don't, and the errors follow the defect's charge, by about 1 eV for each unit.", "warnings": ["Where a relaxed state has an unpaired hole on the film's anions, its spin was only tried parallel to the 4f shell's."], "definitions": "A level is the Fermi level at which two relaxed charges are equal in energy, whatever barrier lies between them. A vertical level keeps the atoms of its first charge, and has no attraction between electron and hole. Each method's edges are its own highest filled and lowest empty levels of the same cell with nothing added. They can be tail states, and they and the film's own traps can lie on the miscoordinated atoms that a fast quench leaves. U is the level at which a charge gains an electron less that at which it loses one. It is given only at sites where every carrier is on or beside the defect, and the spin on the Eu changes in both steps with no bond between anions made or broken, so its mean needn't be the difference of the mean levels. A carrier counts as spread if under about half of it lies in a sphere of 15 atoms' volume. So small a cell can't hold a shallow, hydrogen-like state. A state with no unpaired electron is spin-restricted. Each method has its own state of each charge, which is the lowest that it found, except that one with a spread carrier has to be 0.7 eV lower to count, and one with a carrier trapped elsewhere 0.5 eV. Charges that weren't tried can be lower, as the film itself can trap further carriers. A bond is any contact within 0.45 Å of the covalent radii's sum that no third atom bridges at over 80°. Formation energies have the Fermi level at the method's own valence edge, and exchange atoms with distorted bcc Eu and hcp Hf. They leave out what the glass itself gained, where undoing the defect shows a gain. If the Eu held all the change, its formal valence would be the charge plus 4. An atom's spin or share is that in its Voronoi cell.", "charges_tried": ["0", "−1", "−2"], "site": "2 of 6", "caution": "Some of these results are doubtful; see the notes after them.", "place_angstrom": [7.54, 0.67, 5.51], "bonds_of_the_Hf_that_was_there_in_r2scan": "O at 1.97, O at 1.98, O at 1.98, O at 2.00, O at 2.28, O at 2.82 Å", "the_host_cells_atoms_by_number_of_bonds_in_r2scan": {"Hf": {"6": 9, "7": 20, "8": 6, "9": 1}, "O": {"2": 1, "3": 37, "4": 32, "5": 2}}, "structure_before_relaxing_made_from_the_r2scan_host": {"lattice_angstrom": [[10.716, 0.198, -0.135], [0.195, 10.856, 0.181], [-0.131, 0.181, 10.721]], "positions_angstrom": {"Hf1": [1.67, 3.96, 5.41], "Hf2": [6.84, 9.04, 3.73], "Hf3": [1.4, 0.49, 5.13], "Hf4": [10.37, 1.7, 2.47], "Hf5": [6.75, 5.89, 2.44], "Hf6": [5.94, 1.47, 8.75], "Hf7": [9.3, 11.17, 10.78], "Hf8": [10.06, 5.91, 7.61], "Hf9": [9.34, 3.9, 4.69], "Hf10": [2.89, 4.46, 9.14], "Hf11": [5.9, 4.32, 7.35], "Hf12": [5.94, 4.17, 10.67], "Hf13": [2.96, 1.64, 7.52], "Hf14": [10.06, 9.2, 4.92], "Hf15": [5.26, 6.97, 9.06], "Hf16": [3.14, 9.58, 9.57], "Hf17": [7.66, 6.71, 5.67], "Hf18": [6.6, 9.41, 0.5], "Hf19": [2.44, 4.19, 1.81], "Hf20": [4.82, 9.37, 6.46], "Hf21": [9.97, 4.2, 0.06], "Hf22": [1.61, 8.99, 2.24], "Hf23": [10.19, 6.52, 2.88], "Hf24": [7.77, 9.19, 8.01], "Hf25": [6.88, 1.93, 2.2], "Hf26": [0.23, 10.12, 8.13], "Hf27": [4.4, 6.13, 4.87], "Hf28": [4.11, 7.13, 1.28], "Hf29": [2.0, 7.46, 6.84], "Hf30": [1.72, 1.21, 0.14], "Hf31": [8.98, 7.84, 10.76], "Hf32": [9.47, 2.66, 7.6], "Hf33": [4.57, 2.64, 4.63], "Hf34": [1.31, 6.86, 10.36], "Hf35": [4.22, 10.75, 2.73], "O36": [5.91, 6.32, 6.53], "O37": [1.08, 9.46, 6.24], "O38": [8.3, 10.36, 4.19], "O39": [10.89, 7.74, 1.1], "O40": [1.42, 5.94, 8.25], "O41": [3.9, 3.96, 0.49], "O42": [8.36, 4.91, 6.44], "O43": [4.77, 8.72, 10.52], "O44": [1.63, 2.27, 1.87], "O45": [2.92, 12.92, 5.52], "O46": [9.86, 4.17, 8.78], "O47": [5.77, 6.01, 0.48], "O48": [3.08, 4.05, 3.8], "O49": [10.38, 2.18, 0.23], "O50": [2.34, 2.45, 9.4], "O51": [8.77, 2.79, 3.06], "O52": [10.02, 6.48, 9.68], "O53": [5.26, 10.09, 4.49], "O54": [4.22, 5.5, 7.98], "O55": [8.57, 6.46, 1.55], "O56": [6.48, 1.84, 4.32], "O57": [3.57, 8.38, 7.98], "O58": [6.67, 10.97, 7.29], "O59": [7.33, 10.84, 9.79], "O60": [0.13, 5.08, 4.43], "O61": [7.0, 8.8, 5.87], "O62": [0.42, 2.4, 4.34], "O63": [8.83, 2.14, 5.75], "O64": [1.35, 4.74, 10.56], "O65": [10.68, 10.97, 4.02], "O66": [6.36, 8.0, 1.96], "O67": [7.37, 2.75, 7.96], "O68": [8.59, 9.35, 1.06], "O69": [3.64, 8.67, 2.54], "O70": [2.53, 3.62, 7.25], "O71": [4.54, 1.8, 2.78], "O72": [8.55, 0.98, 1.52], "O73": [10.65, 4.05, 6.44], "O74": [2.51, 5.83, 5.66], "O75": [3.22, 0.0, 0.67], "O76": [6.55, 5.36, 8.98], "O77": [4.63, 5.95, 2.85], "O78": [8.79, 7.82, 4.11], "O79": [1.26, 8.44, 8.75], "O80": [4.18, 0.38, 8.78], "O81": [0.54, 10.55, 1.32], "O82": [3.32, 10.74, 6.54], "O83": [2.19, -0.24, 3.37], "O84": [8.21, 5.38, 3.88], "O85": [5.37, 4.34, 5.25], "O86": [2.31, 6.24, 1.68], "O87": [6.34, 3.89, 2.11], "O88": [6.27, 7.04, 4.18], "O89": [4.9, 2.24, 6.76], "O90": [5.87, 8.63, 8.04], "O91": [10.81, 4.87, 1.8], "O92": [6.27, 1.91, 0.17], "O93": [0.72, 1.14, 7.0], "O94": [8.09, 4.01, 0.23], "O95": [6.27, 10.57, 2.16], "O96": [10.72, 7.36, 6.23], "O97": [2.37, 8.43, 0.4], "O98": [3.75, 7.97, 5.53], "O99": [9.25, 10.14, 6.7], "O100": [8.51, 7.34, 7.49], "O101": [0.61, 8.02, 3.7], "O102": [9.55, 9.42, 9.36], "O103": [4.92, 3.32, 8.99], "O104": [7.22, 8.08, 9.89], "O105": [3.35, 6.57, 10.04], "O106": [1.63, 10.9, 9.43], "O107": [9.58, 1.03, 8.72], "Eu108": [7.54, 0.67, 5.51]}}, "gap_in_hse06_ev": 5.43, "gap_in_r2scan_ev": 4.33, "levels": [{"charges": "0/−1", "above_valence_edge_in_hse06_ev": 0.95, "below_conduction_edge_in_hse06_ev": 4.48, "above_valence_edge_in_r2scan_ev": 0.27, "notes_on_hse06": ["Here a carrier lies mainly on the film's atoms beyond the defect's first neighbours at charge 0, in a trap that the film has anyway or that the defect made."]}, {"charges": "−1/−2", "above_valence_edge_in_hse06_ev": 3.38, "below_conduction_edge_in_hse06_ev": 2.05, "above_valence_edge_in_r2scan_ev": 2.44}], "vertical_levels": [{"from_charge": "−1", "to_charge": "−2", "above_valence_edge_in_hse06_ev": 4.41, "below_conduction_edge_in_hse06_ev": 1.02}, {"from_charge": "−2", "to_charge": "−1", "above_valence_edge_in_hse06_ev": 2.29, "below_conduction_edge_in_hse06_ev": 3.14}], "gained_by_the_glass_itself_in_hse06_ev": 0.64, "gained_by_the_glass_itself_in_r2scan_ev": 0.36, "states_in_hse06": [{"charge": "0", "unpaired_electrons": 7, "carriers": "some trapped elsewhere in the film", "lowest_of_the_charges_tried_at_fermi_levels": "below 0.95 eV", "bonds_of_the_added_Eu": "O at 2.19, O at 2.21, O at 2.37, O at 2.38, O at 2.56, O at 2.59, O at 2.69 Å", "atoms_with_most_spin": [{"atom": "Eu108", "spin": 6.02}, {"atom": "O41", "spin": 0.78, "from_the_added_atom_angstrom": 7.2, "bonds": "Hf at 2.15, Hf at 2.21, Hf at 2.53 Å"}, {"atom": "O64", "spin": 0.17, "from_the_added_atom_angstrom": 7.7, "bonds": "Hf at 2.07, Hf at 2.14, Hf at 2.20, Hf at 2.25 Å"}], "other_minima": [{"uncorrected_energy_over_this_in_hse06_ev": 0.69, "unpaired_electrons": 7, "carriers": "on or beside the defect"}, {"uncorrected_energy_over_this_in_hse06_ev": 1.57, "unpaired_electrons": 7}, {"uncorrected_energy_over_this_in_hse06_ev": 1.88, "unpaired_electrons": 7}], "unpaired_electrons_tried_in_either_method": [7], "starts": {"HSE06": 5, "r²SCAN": 11}, "largest_force_ev_per_angstrom": 0.024, "relaxed_positions_of_atoms_that_moved_over_0.15_angstrom": {"Hf1": [2.0, 4.14, 5.4], "Hf2": [7.15, 9.01, 3.66], "Hf3": [1.6, 0.38, 5.14], "Hf4": [9.96, 1.08, 2.71], "Hf7": [9.28, 11.17, 10.54], "Hf8": [10.19, 6.0, 7.49], "Hf9": [9.47, 3.7, 4.79], "Hf10": [2.68, 4.47, 9.19], "Hf11": [5.21, 4.24, 7.37], "Hf12": [6.27, 4.24, 10.37], "Hf14": [10.4, 8.94, 4.97], "Hf15": [5.18, 7.13, 9.09], "Hf16": [3.07, 9.73, 9.73], "Hf17": [7.56, 6.87, 5.97], "Hf19": [1.56, 4.24, 2.04], "Hf20": [5.08, 9.49, 6.38], "Hf21": [9.97, 4.08, -0.18], "Hf22": [1.33, 8.9, 2.16], "Hf23": [9.86, 6.33, 3.06], "Hf25": [6.73, 1.93, 2.14], "Hf26": [0.28, 9.95, 8.09], "Hf27": [4.56, 6.16, 4.89], "Hf29": [2.41, 7.41, 7.0], "Hf30": [1.51, 1.35, 0.19], "Hf31": [8.93, 7.67, 10.71], "Hf32": [10.24, 2.49, 7.8], "Hf33": [4.18, 2.33, 4.17], "Hf35": [4.34, 10.55, 2.61], "O36": [6.14, 5.51, 6.06], "O37": [1.34, 9.41, 6.28], "O38": [8.84, 10.37, 3.89], "O39": [10.84, 7.9, 0.85], "O41": [2.78, 3.08, 0.7], "O42": [8.93, 5.37, 6.0], "O44": [0.44, 2.4, 1.71], "O45": [2.79, 13.02, 5.74], "O46": [9.74, 4.28, 8.54], "O48": [2.73, 3.63, 3.48], "O49": [10.23, 2.06, -0.72], "O50": [1.73, 2.53, 9.08], "O51": [8.5, 2.3, 3.51], "O53": [5.44, 9.94, 4.33], "O54": [4.01, 6.07, 7.68], "O55": [8.35, 6.93, 1.82], "O56": [6.14, 1.88, 4.27], "O57": [3.85, 8.69, 8.13], "O58": [6.56, 10.83, 7.4], "O60": [0.37, 4.61, 4.01], "O61": [7.22, 9.09, 5.73], "O62": [0.14, 1.74, 4.48], "O63": [8.86, 2.49, 6.3], "O64": [1.17, 4.67, 10.59], "O65": [11.46, 10.36, 3.7], "O66": [6.05, 8.13, 2.05], "O67": [6.82, 3.17, 8.45], "O69": [3.32, 8.71, 2.69], "O70": [2.94, 3.8, 7.32], "O71": [4.63, 1.76, 2.28], "O72": [8.52, 1.23, 1.22], "O73": [11.04, 3.97, 6.36], "O74": [2.54, 6.04, 5.41], "O75": [2.92, 0.0, 0.78], "O76": [6.25, 5.54, 8.74], "O78": [8.86, 7.69, 4.41], "O79": [1.47, 8.4, 8.79], "O80": [3.98, 0.6, 9.05], "O81": [0.34, 10.62, 1.32], "O82": [3.57, 10.84, 6.55], "O83": [3.0, 0.59, 3.72], "O84": [8.35, 5.04, 3.56], "O85": [4.34, 4.12, 5.27], "O87": [6.46, 3.9, 1.84], "O88": [6.44, 7.08, 4.2], "O89": [4.91, 2.18, 7.12], "O90": [6.19, 8.03, 7.5], "O91": [10.4, 5.25, 1.47], "O92": [6.29, 2.02, 0.05], "O93": [0.89, 0.93, 7.08], "O94": [8.22, 4.8, 0.04], "O95": [6.41, 10.64, 2.08], "O96": [11.06, 7.38, 6.22], "O98": [4.0, 7.97, 5.66], "O99": [9.44, 9.89, 6.61], "O100": [8.71, 7.43, 7.55], "O101": [0.51, 7.66, 3.55], "O103": [4.49, 3.73, 9.36], "O105": [3.33, 6.41, 10.13], "O106": [1.35, 10.85, 9.64], "O107": [9.3, 0.72, 8.3], "Eu108": [7.67, 0.83, 5.43]}}, {"charge": "−1", "unpaired_electrons": 6, "carriers": "on or beside the defect", "lowest_of_the_charges_tried_at_fermi_levels": "above 0.95 eV and below 3.38 eV", "correction_included_in_hse06_ev": 0.14, "bonds_of_the_added_Eu": "O at 2.19, O at 2.20, O at 2.38, O at 2.40, O at 2.54, O at 2.58, O at 2.68 Å", "atoms_with_most_spin": [{"atom": "Eu108", "spin": 6.03}], "other_minima": [{"uncorrected_energy_over_this_in_hse06_ev": 1.04, "unpaired_electrons": 6}, {"uncorrected_energy_over_this_in_hse06_ev": 1.57, "unpaired_electrons": 6}], "unpaired_electrons_tried_in_either_method": [6], "starts": {"HSE06": 4, "r²SCAN": 15}, "largest_force_ev_per_angstrom": 0.014, "relaxed_positions_of_atoms_that_moved_over_0.15_angstrom": {"Hf1": [2.02, 4.19, 5.4], "Hf2": [7.19, 9.04, 3.67], "Hf3": [1.62, 0.39, 5.16], "Hf4": [10.02, 1.07, 2.73], "Hf7": [9.3, 11.18, 10.57], "Hf8": [10.23, 6.02, 7.47], "Hf9": [9.5, 3.72, 4.81], "Hf10": [2.63, 4.37, 9.33], "Hf11": [5.18, 4.29, 7.39], "Hf12": [6.28, 4.3, 10.38], "Hf14": [10.41, 8.96, 4.98], "Hf15": [5.16, 7.18, 9.07], "Hf16": [3.08, 9.76, 9.77], "Hf17": [7.6, 6.86, 5.95], "Hf19": [1.65, 4.12, 1.92], "Hf20": [5.11, 9.53, 6.37], "Hf21": [9.92, 4.19, -0.25], "Hf22": [1.33, 8.86, 2.17], "Hf23": [9.94, 6.32, 3.02], "Hf26": [0.3, 9.98, 8.1], "Hf27": [4.58, 6.21, 4.95], "Hf29": [2.43, 7.45, 7.0], "Hf30": [1.58, 1.38, 0.22], "Hf31": [8.88, 7.64, 10.71], "Hf32": [10.29, 2.52, 7.84], "Hf33": [4.2, 2.36, 4.18], "Hf35": [4.36, 10.56, 2.63], "O36": [6.19, 5.48, 6.05], "O37": [1.36, 9.43, 6.29], "O38": [8.87, 10.37, 3.91], "O39": [10.82, 7.76, 0.92], "O41": [2.74, 3.02, 0.59], "O42": [8.96, 5.37, 6.02], "O44": [0.61, 2.22, 1.87], "O45": [2.8, 13.06, 5.75], "O46": [9.68, 4.31, 8.48], "O48": [2.76, 3.65, 3.48], "O49": [10.24, 2.16, -0.63], "O50": [1.65, 2.52, 9.02], "O51": [8.54, 2.31, 3.52], "O52": [10.07, 6.57, 9.52], "O53": [5.48, 9.98, 4.34], "O54": [4.08, 6.18, 7.55], "O55": [8.38, 6.92, 1.83], "O56": [6.17, 1.96, 4.31], "O57": [3.87, 8.75, 8.14], "O58": [6.59, 10.87, 7.42], "O60": [0.38, 4.63, 4.09], "O61": [7.25, 9.12, 5.74], "O62": [0.13, 1.7, 4.55], "O63": [8.9, 2.5, 6.33], "O64": [1.03, 4.82, 10.53], "O65": [11.5, 10.35, 3.7], "O66": [6.1, 8.13, 2.06], "O67": [6.82, 3.22, 8.49], "O69": [3.33, 8.71, 2.69], "O70": [2.97, 3.84, 7.38], "O71": [4.7, 1.75, 2.32], "O72": [8.54, 1.22, 1.26], "O73": [11.08, 3.99, 6.4], "O74": [2.54, 6.09, 5.4], "O75": [2.97, -0.03, 0.78], "O76": [6.22, 5.58, 8.75], "O78": [8.89, 7.69, 4.41], "O79": [1.48, 8.42, 8.78], "O80": [3.98, 0.64, 9.06], "O81": [0.33, 10.54, 1.33], "O82": [3.61, 10.89, 6.54], "O83": [3.02, 0.61, 3.73], "O84": [8.37, 5.09, 3.6], "O85": [4.32, 4.16, 5.3], "O86": [2.29, 6.07, 1.66], "O87": [6.56, 3.93, 1.84], "O88": [6.44, 7.13, 4.24], "O89": [4.93, 2.22, 7.15], "O90": [6.2, 8.05, 7.48], "O91": [10.39, 5.02, 1.56], "O92": [6.33, 2.07, 0.07], "O93": [0.92, 0.93, 7.08], "O94": [8.2, 5.04, -0.04], "O95": [6.44, 10.65, 2.09], "O96": [11.08, 7.41, 6.22], "O98": [3.99, 8.05, 5.63], "O99": [9.47, 9.93, 6.63], "O100": [8.73, 7.46, 7.52], "O101": [0.55, 7.65, 3.58], "O103": [4.5, 3.79, 9.41], "O104": [7.13, 8.17, 9.78], "O105": [3.33, 6.42, 10.1], "O106": [1.37, 10.86, 9.66], "O107": [9.36, 0.77, 8.36], "Eu108": [7.71, 0.87, 5.45]}}, {"charge": "−2", "unpaired_electrons": 7, "carriers": "on or beside the defect", "lowest_of_the_charges_tried_at_fermi_levels": "above 3.38 eV", "correction_included_in_hse06_ev": 0.51, "bonds_of_the_added_Eu": "O at 2.30, O at 2.33, O at 2.52, O at 2.59, O at 2.70, O at 2.70, O at 2.70 Å", "atoms_with_most_spin": [{"atom": "Eu108", "spin": 6.9}], "other_minima": [{"uncorrected_energy_over_this_in_hse06_ev": 2.11, "unpaired_electrons": 7}], "unpaired_electrons_tried_in_either_method": [7], "starts": {"HSE06": 3, "r²SCAN": 11}, "largest_force_ev_per_angstrom": 0.015, "relaxed_positions_of_atoms_that_moved_over_0.15_angstrom": {"Hf1": [2.04, 4.18, 5.38], "Hf2": [7.21, 9.07, 3.7], "Hf3": [1.63, 0.39, 5.14], "Hf4": [10.0, 1.05, 2.73], "Hf7": [9.3, 11.17, 10.55], "Hf8": [10.25, 6.0, 7.45], "Hf9": [9.51, 3.69, 4.79], "Hf10": [2.63, 4.35, 9.32], "Hf11": [5.19, 4.26, 7.38], "Hf12": [6.28, 4.3, 10.38], "Hf14": [10.41, 8.96, 4.95], "Hf15": [5.17, 7.17, 9.05], "Hf16": [3.08, 9.76, 9.76], "Hf17": [7.61, 6.82, 5.93], "Hf19": [1.64, 4.11, 1.91], "Hf20": [5.12, 9.51, 6.39], "Hf21": [9.93, 4.15, -0.25], "Hf22": [1.34, 8.86, 2.15], "Hf23": [9.93, 6.31, 3.02], "Hf26": [0.3, 9.97, 8.09], "Hf27": [4.59, 6.2, 4.97], "Hf29": [2.43, 7.44, 6.98], "Hf30": [1.58, 1.37, 0.22], "Hf31": [8.9, 7.64, 10.68], "Hf32": [10.29, 2.51, 7.81], "Hf33": [4.19, 2.37, 4.12], "Hf35": [4.38, 10.54, 2.62], "O36": [6.21, 5.42, 6.03], "O37": [1.36, 9.42, 6.28], "O38": [8.94, 10.3, 3.85], "O39": [10.84, 7.77, 0.88], "O41": [2.74, 3.01, 0.58], "O42": [8.99, 5.36, 5.99], "O44": [0.6, 2.22, 1.84], "O45": [2.81, 13.05, 5.73], "O46": [9.71, 4.3, 8.49], "O48": [2.77, 3.66, 3.44], "O49": [10.24, 2.13, -0.65], "O50": [1.66, 2.51, 9.01], "O51": [8.58, 2.36, 3.45], "O52": [10.1, 6.58, 9.5], "O53": [5.49, 10.01, 4.37], "O54": [4.09, 6.17, 7.52], "O55": [8.39, 6.9, 1.8], "O56": [6.15, 2.14, 4.21], "O57": [3.89, 8.74, 8.15], "O58": [6.46, 10.74, 7.57], "O60": [0.39, 4.62, 4.06], "O61": [7.26, 9.1, 5.76], "O62": [0.15, 1.69, 4.54], "O63": [8.94, 2.59, 6.35], "O64": [1.03, 4.81, 10.52], "O65": [11.54, 10.34, 3.69], "O66": [6.12, 8.13, 2.07], "O67": [6.82, 3.19, 8.49], "O69": [3.34, 8.69, 2.68], "O70": [2.99, 3.82, 7.38], "O71": [4.68, 1.71, 2.27], "O72": [8.54, 1.21, 1.24], "O73": [11.12, 4.0, 6.39], "O74": [2.54, 6.09, 5.38], "O75": [2.95, -0.05, 0.8], "O76": [6.21, 5.56, 8.73], "O78": [8.89, 7.68, 4.4], "O79": [1.49, 8.42, 8.77], "O80": [3.95, 0.66, 9.09], "O81": [0.33, 10.54, 1.32], "O82": [3.6, 10.87, 6.56], "O83": [3.04, 0.59, 3.73], "O84": [8.35, 5.1, 3.6], "O85": [4.3, 4.16, 5.3], "O86": [2.29, 6.06, 1.64], "O87": [6.56, 3.95, 1.82], "O88": [6.43, 7.14, 4.25], "O89": [4.95, 2.19, 7.14], "O90": [6.2, 7.97, 7.43], "O91": [10.38, 5.03, 1.54], "O92": [6.3, 2.09, 0.08], "O93": [0.93, 0.92, 7.07], "O94": [8.21, 5.02, -0.08], "O95": [6.47, 10.64, 2.11], "O96": [11.09, 7.4, 6.21], "O98": [3.97, 8.05, 5.62], "O99": [9.49, 9.84, 6.63], "O100": [8.72, 7.4, 7.53], "O101": [0.54, 7.65, 3.55], "O103": [4.5, 3.78, 9.4], "O104": [7.13, 8.17, 9.76], "O105": [3.35, 6.4, 10.09], "O106": [1.37, 10.84, 9.66], "O107": [9.36, 0.75, 8.33], "Eu108": [7.63, 0.89, 5.51]}}], "notes_on_the_results": {"caution": ["This cell began to crystallise in the search, at one charge or more, by the strength of its Bragg reflections. So its levels and bonds needn't be an amorphous film's, and its searched states are given no formation energy."]}}